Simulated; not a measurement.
{"formula": "InGaSb2", "space_group": "I-42d", "property": "Seebeck coefficient against doping and temperature", "of": {"carriers": "holes"}, "method": {"name": "Boltzmann equation at a constant relaxation time, on HSE06's bands with spin–orbit coupling, as our own script fitted them to its levels and r²SCAN's", "program": "The DFT code and BoltzTraP2 26.3.1", "known_error": "In our tests on five undoped semimetals at 300 K, it had the wrong sign in two, and missed the measured coefficients by 8 to 79 μV/K, while it gave another, Fe₂VAl, a false gap of about 1 eV. In later tests with the DFT code on ScAs and WSi₂, whose bands overlap by over 1 eV, it had the right signs, and missed their small coefficients by up to 7 μV/K. In our tests on 16 doped crystals with gaps under 1 eV in r²SCAN, it missed 66 measured coefficients by 20 μV/K in the median, and nine in ten by under 70."}, "notes": ["BoltzTraP2 interpolated the bands from 146 k-points that symmetry leaves distinct, and misses further points near the edges by about 2 meV.", "Each mass is that of one parabolic band with as many holes and the same conductivity or Seebeck coefficient. Those are of the holes alone, and count the undoped crystal's own among them.", "The values without an axis are for grains of all orientations side by side.", "While one sign of carrier conducts, the coefficient depends on how the relaxation time changes with energy, and not on its length. The second set of values has scattering in proportion to the density of states, which in doped crystals missed measurements by more, nearly always falling short, and sometimes had the wrong sign.", "Doping only moves the Fermi level in the static crystal's bands, which is crude at 10²¹ per cm³. Phonon drag and polarons are left out, and whether the crystal can be so doped or so heated isn't calculated.", "The remaining notes are on the crystal's structure and ground state.", "The ground state's two gaps alone don't show whether spin–orbit coupling has inverted the bands.", "With spin–orbit coupling a gap in r²SCAN+rVV10 is usually too narrow, unless the bands are inverted, so it needn't be nearer the real one than the gap without."], "caution": "Some of these results are doubtful; see the notes after them.", "values": {"net_doping_per_cm3": [1e+18, 1e+19, 1e+20, 1e+21], "seebeck_coefficient_microvolt_per_K": {"300 K": [391, 202, 67, null], "600 K": [447, 293, 126, null], "900 K": [22, 335, 174, null]}, "seebeck_coefficient_with_scattering_by_density_of_states_microvolt_per_K": {"300 K": [331, 152, 34, null], "600 K": [-219, 213, 74, null], "900 K": [-249, -69, 103, null]}, "seebeck_coefficient_by_axis_microvolt_per_K": {"a": {"300 K": [391, 202, 67, null], "600 K": [447, 293, 127, null], "900 K": [17, 335, 174, null]}, "c": {"300 K": [390, 202, 67, null], "600 K": [447, 292, 126, null], "900 K": [33, 336, 174, null]}}, "conductivity_over_relaxation_time_1e18_per_ohm_m_s": {"300 K": [0.091, 0.9, 8.0, null], "600 K": [0.088, 0.84, 7.7, null], "900 K": [0.22, 0.8, 7.3, null]}, "conductivity_over_relaxation_time_by_axis_1e18_per_ohm_m_s": {"a": {"300 K": [0.09, 0.89, 7.9, null], "600 K": [0.087, 0.83, 7.6, null], "900 K": [0.22, 0.79, 7.3, null]}, "c": {"300 K": [0.093, 0.91, 8.2, null], "600 K": [0.089, 0.85, 7.8, null], "900 K": [0.22, 0.81, 7.4, null]}}, "undoped_seebeck_coefficient_microvolt_per_K": {"300 K": -522, "600 K": -256, "900 K": -194}, "undoped_seebeck_coefficient_with_scattering_by_density_of_states_microvolt_per_K": {"300 K": -628, "600 K": -297, "900 K": -198}, "undoped_seebeck_coefficient_by_axis_microvolt_per_K": {"a": {"300 K": -523, "600 K": -257, "900 K": -199}, "c": {"300 K": -519, "600 K": -254, "900 K": -184}}, "undoped_conductivity_over_relaxation_time_1e18_per_ohm_m_s": {"300 K": 0.00045, "600 K": 0.052, "900 K": 0.3}, "undoped_conductivity_over_relaxation_time_by_axis_1e18_per_ohm_m_s": {"a": {"300 K": 0.00045, "600 K": 0.051, "900 K": 0.3}, "c": {"300 K": 0.00045, "600 K": 0.052, "900 K": 0.29}}, "undoped_carriers_of_each_sign_per_cm3": {"300 K": 460000000000000.0, "600 K": 6.8e+16, "900 K": 5.7e+17}, "fermi_level_below_the_valence_band_top_eV": {"300 K": [-0.05, 0.02, 0.16, null], "600 K": [-0.16, -0.03, 0.14, null], "900 K": [-0.27, -0.11, 0.11, null]}, "conductivity_mass_in_electron_masses": {"300 K": [0.31, 0.31, 0.35, null], "600 K": [0.33, 0.34, 0.37, null], "900 K": [0.36, 0.36, 0.38, null]}, "seebeck_mass_in_electron_masses": {"300 K": [0.45, 0.45, 0.5, null], "600 K": [0.48, 0.48, 0.52, null], "900 K": [0.51, 0.52, 0.55, null]}, "highest_power_factor_over_relaxation_time_1e10_W_per_m_K2_s": {"300 K": 4.1, "600 K": 12, "900 K": 26}, "doping_at_that_power_factor_per_cm3": {"300 K": 3e+19, "600 K": 1e+20, "900 K": 9e+20}, "seebeck_coefficient_at_that_power_factor_microvolt_per_K": {"300 K": 132, "600 K": 116, "900 K": 72}, "with_a_coefficient_of_at_least_100_microvolt_per_K": {"highest_power_factor_over_relaxation_time_1e10_W_per_m_K2_s": {"900 K": 25}, "doping_at_that_power_factor_per_cm3": {"900 K": 4e+20}, "seebeck_coefficient_at_that_power_factor_microvolt_per_K": {"900 K": 101}}, "gap_of_these_bands_eV": 0.39}, "structure": {"cell": {"a": 6.322, "c": 12.56}, "sites": [["In", "4a", 0, 0, 0], ["Ga", "4b", 0, 0, 0.5], ["Sb", "8d", 0.2729, 0.25, 0.125]], "relaxed_in": "r²SCAN+rVV10", "starting_structure": "a calculated one from the Alexandria database"}, "ground_state": {"method": "r²SCAN+rVV10", "program": "dft", "energy_above_hull_meV_per_atom": 5, "magnetic_order": "none"}, "notes_on_the_results": {"notes": ["The bands are r²SCAN's, corrected by a fit to HSE06's own levels at 49 k-points. Near the edges the fit misses a point that is left out of it by about 12 meV, on average.", "The bands have a gap of 0.39 eV, against a gap of 0.07 eV in r²SCAN with spin–orbit coupling. HSE06 was made self-consistent on a thin k-mesh, which can widen a narrow gap by about 0.05 eV.", "Within 0.3 eV of their top, the valence bands have maxima at Γ (one valley, shared by 2 bands).", "The undoped crystal's own electrons and holes change the coefficient by 10 μV/K or more up to 10¹⁸ per cm³ at 600 K and up to 10¹⁹ at 900 K, and the second set's often at heavier doping and lower temperature too. Those values hang on the gap, and on giving electrons and holes the same relaxation time.", "The undoped values hang on the gap, and the coefficient above all on the assumption that electrons and holes have the same relaxation time. At 300 and 600 K they hold only for a perfect crystal, since a real one's defects can outnumber so few carriers.", "A null Seebeck coefficient at one doping is where the Fermi level would lie over 0.5 eV beyond the gap, which wasn't calculated.", "The highest power factor is sought among the dopings of 10¹⁷ to 10²¹ per cm³ that give the coefficient the carriers' own sign, and leave the Fermi level within 0.5 eV of the gap. At 900 K it is still rising at one of those limits. At 900 K its coefficient is under 100 μV/K in size, so the carriers' own conduction of heat would leave a poor thermoelectric.", "The remaining notes are on the crystal's structure and ground state.", "In r²SCAN+rVV10, a gap as narrow as this crystal's is often half the real one, or less."]}, "run_times": {"this_property": ["r²SCAN single point, 2 runs (8 atoms): 7 s (36 k-points) and 12 s (147 k-points) on 4 vCPUs (AMD EPYC).", "r²SCAN single point with band energies, 3 runs (8 atoms, 5×5×5 k-mesh): from 10 s (bands at 3 k-points) to 24 s (bands at 61 k-points) on 4 vCPUs (AMD EPYC), summing to 44 s.", "r²SCAN+SOC single point with band energies, 5 runs (8 atoms, 75 k-points): from 11 s (bands at 8 k-points) to 41 s (bands at 83 k-points) on 16 vCPUs (AMD EPYC), summing to 1.9 min.", "r²SCAN+SOC single point with band energies (8 atoms, 75 k-points, bands at 5 k-points): 26 s on 4 vCPUs (AMD EPYC).", "Gaussian-process model of a hybrid's correction to the bands, 4 runs: 1 to 2 s each on 4 vCPUs (Intel Xeon), summing to 7 s.", "HSE06+SOC single point with band energies, 3 runs (8 atoms, 16 k-points, light settings): from 3.4 min (bands at 13 k-points) to 4.2 min (bands at 18 k-points) on 16 vCPUs (AMD EPYC), summing to 11 min.", "BoltzTraP2, band interpolation and Boltzmann transport (8 atoms, 12 bands, 146 irreducible k-points): 11 s on 4 vCPUs (Intel Xeon).", "BoltzTraP2, band interpolation and search for valleys (8 atoms, 12 bands, 146 irreducible k-points): 11 s on 4 vCPUs (Intel Xeon).", "Together these used 3.6 vCPU-hours."]}}